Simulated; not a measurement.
{"formula": "In(IO3)3", "space_group": "P6_3", "property": "relaxed structure and formation energy", "method": {"name": "r²SCAN", "program": "our DFT code", "known_error": "On oxides and halides in our tests, it missed measured formation enthalpies by 0.07 eV per atom and volumes by 1% on average. Its competing phases and elements may have used any of our builds. Put on one zero, their energies agreed within 0.13 meV per atom in nine of ten, but about one magnetic run in fifty ended in another state."}, "notes": ["A learned potential took the relaxation's first steps, and DFT finished it. No distortion of lower symmetry was looked for, except any that an order of spins or orbitals brings, so the crystal may be unstable against one.", "The values with spin–orbit coupling rest on a further run, with no atom moved. All the others leave it out. In our tests on six compounds, our DFT code and VASP differed by 0.01 eV per atom on average in the coupling's effect on the formation energy.", "The hull is built from a list of measured and predicted phases of these elements, in the same method. Most of those were relaxed by a learned potential and then loosely by DFT, which in a few left the potential's cell as it was.", "A label such as O1 counts that element's sites, in the structure's order.", "A real form can lie above another if it is made at high pressure or temperature. DFT can also misrank two forms, as r²SCAN puts rutile above anatase, and hcp Co above bcc.", "The gap in r²SCAN is typically 20 to 30% too narrow, by our tests."], "values": {"formation_energy_eV_per_atom": -0.59, "energy_above_hull_meV_per_atom": 9, "cohesive_energy_eV_per_atom": 3.03, "band_gap_eV": 4.07, "gap_is_direct": false, "least_direct_gap_eV": 4.09, "density_g_per_cm3": 5.01, "volume_Å3_per_atom": 16.3, "magnetic_order": "none", "formation_energy_with_spin_orbit_eV_per_atom": -0.575, "band_gap_with_spin_orbit_eV": 4.01, "least_direct_gap_with_spin_orbit_eV": 4.03, "dimensions_of_bonding": 3, "is_polar": true, "nearest_neighbours_Å": {"I–O": 1.78, "In–O": 2.15}, "neighbours": {"In": "6 O at 2.15 Å [InO₆ octahedron, angles 84 to 96°]", "I": "3 O (1 at 1.78, 1 at 1.83 and 1 at 1.85 Å) [IO₃ trigonal pyramid]", "O1": "1 I at 1.78 Å", "O2": "1 I at 1.85 Å and 1 In at 2.15 Å (I–O–In 132°)", "O3": "1 I at 1.83 Å and 1 In at 2.15 Å (I–O–In 121°)"}, "lowest_mixture_of_other_formulas": [{"formula": "I2O5", "space_group": "P2_1/c", "share_of_atoms": 0.538, "formation_energy_eV_per_atom": -0.221, "structure_is_from": "the Materials Project"}, {"formula": "InIO4", "space_group": "P2_1/c", "share_of_atoms": 0.462, "formation_energy_eV_per_atom": -0.958, "structure_is_by_analogy": true}], "energy_above_that_mixture_meV_per_atom": -28}, "measured": ["Measured at an unlisted temperature: a = 9.541 Å and c = 5.266 Å (Phanon et al., Journal of Materials Chemistry, 2007; COD 7202508). The relaxed volume is 2.1% larger. In the measured cell, the relaxed fractional coordinates put every atom within 0.06 Å of its measured place.", "Measured: volume 15.97 Å³/atom (293 K, diffraction)."], "structure": {"cell": {"a": 9.617, "c": 5.29}, "sites": [["In", "2b", "1/3", "2/3", 0], ["I", "6c", 0.0191, 0.3342, 0.6401], ["O", "6c", 0.0558, 0.2289, 0.8841], ["O", "6c", 0.12, 0.5389, 0.7743], ["O", "6c", 0.1822, 0.714, 0.2415]], "relaxed_in": "r²SCAN", "before_relaxation": {"source": "a measured one from the Crystallography Open Database", "space_group": "P6_3", "cell": {"a": 9.541, "c": 5.266}, "sites": [["In", "2b", "1/3", "2/3", 0], ["I", "6c", 0.0206, 0.3358, 0.6353], ["O", "6c", 0.0613, 0.2294, 0.8744], ["O", "6c", 0.1208, 0.5402, 0.7709], ["O", "6c", 0.1824, 0.716, 0.2394]]}}, "notes_on_the_results": {"notes": ["Through its 6 O, In shares corners with 6 I. Through its 3 O, I shares corners with 2 In.", "The formation energy is relative to tetragonal In, solid I₂ and O₂ molecules.", "The crystal lies 9 meV per atom above another structure of this formula, a measured one (COD 4503557) in space group R-3. That structure has a formation energy of −0.598 eV per atom and 15.3 Å³ per atom, and is listed with 26 atoms in its primitive cell. On its own mesh of k-points, that structure's gap is 3.7 eV in r²SCAN.", "The relaxed crystal is itself among the listed phases, one from the Materials Project, and the Materials Project or the COD lists a sample in its space group.", "No moments survive from a start with parallel spins.", "The band gap is indirect, from a point near k = (0.35, 0.31, 0.13) to Γ. The least direct gap lies at Γ. Here k is in the reciprocal axes of the conventional cell."]}, "run_times": {"relaxation_and_ground_state": ["The learned potential PET-MAD, first guess at the structure, which DFT may not use (26 atoms): 15 s on 4 vCPUs (AMD EPYC).", "Our DFT code, r²SCAN single point, 2 runs (26 atoms): 12 s (16 k-points) and 43 s (45 k-points, spin-polarised) on 4 vCPUs (AMD EPYC).", "Our DFT code, r²SCAN single point (26 atoms, 112 k-points): 12 s on 16 vCPUs (AMD EPYC).", "Our DFT code, r²SCAN relaxation (26 atoms, 45 k-points, 8 steps): 21 s on 16 vCPUs (AMD EPYC).", "Our DFT code, r²SCAN single point with band energies, 3 runs (26 atoms, 45 k-points): from 17 s (bands at 38 k-points) to 18 s (bands at 54 k-points) on 16 vCPUs (AMD EPYC), summing to 52 s.", "Our DFT code, r²SCAN+SOC single point with band energies (26 atoms, 16 k-points, bands at 11 k-points): 35 s on 16 vCPUs (AMD EPYC).", "Together these used 37 vCPU-minutes."]}}